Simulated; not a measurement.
{"formula": "Cs2MgMnH6", "space_group": "P-3m1", "property": "electric field gradients and quadrupole couplings", "method": {"name": "r²SCAN", "program": "dft", "known_error": "In our tests on 74 crystals, none a known magnet or with a U, 83 quadrupole couplings lay typically 10% from the measured ones, but small ones can be far off, and in four salts with nearly degenerate d orbitals Fe's Mössbauer splittings were mostly 1.6 to 3 times too large."}, "notes": ["The gradients are for atoms at rest. Vzz is the tensor's principal value of largest size. A coupling is the size of eQVzz/h, for the isotope's tabulated quadrupole moment Q (Stone, IAEA, INDC(NDS)-0833, 2021).", "The gradients are those of the magnetic state, whose order, uneven filling of the orbitals or slight distortion can give a site a gradient or an asymmetry that the structure's symmetry forbids. Where it makes a site's atoms differ, the largest is given. An NQR line leaves out the hyperfine field of that order, which would split it.", "Our tests had no ²H.", "The remaining notes are on the crystal's structure and ground state.", "r²SCAN can choose the wrong magnetic order, or give one to a crystal that really has none."], "caution": "The crystal's structure or ground state is in some doubt; see the notes after the results.", "structure": {"cell": {"a": 6.338, "c": 4.907}, "sites": [["Cs", "2d", "1/3", "2/3", 0.2663], ["Mg", "1a", 0, 0, 0], ["Mn", "1b", 0, 0, 0.5], ["H", "6i", 0.1251, 0.8749, 0.7061]], "relaxed_in": "r²SCAN", "starting_structure": "a guess, made by putting other elements into another crystal's structure, and relaxing or resizing it with learned potentials"}, "values": {"sites": {"Cs": {"Vzz_1e21_V_per_m2": 7.44, "asymmetry": 0.2, "isotope": "133Cs", "quadrupole_coupling_size_MHz": 0.617, "highest_NQR_line_MHz": 0.132}, "Mg": {"Vzz_1e21_V_per_m2": -4.27, "asymmetry": 0.04, "isotope": "25Mg", "quadrupole_coupling_size_MHz": 20.6, "highest_NQR_line_MHz": 6.16}, "Mn": {"Vzz_1e21_V_per_m2": -7.19, "asymmetry": 0.42, "Vzz_axis": "at 44° to the line to its nearest atom, an H", "isotope": "55Mn", "quadrupole_coupling_size_MHz": 57.4, "highest_NQR_line_MHz": 16.7}, "H": {"Vzz_1e21_V_per_m2": 0.6, "asymmetry": 0.71, "isotope": "2H", "quadrupole_coupling_size_MHz": 0.042, "highest_NQR_line_MHz": 0.038}}}, "ground_state": {"method": "r²SCAN", "program": "dft", "energy_above_hull_meV_per_atom": 7, "magnetic_order": "antiferromagnetic"}, "notes_on_the_results": {"notes": ["By Löwdin's projections, Mn's d orbitals hold 6.04 electrons, and dxy + dx²−y² − (dxz + dyz)/2 − dz² is −0.51, with z along the axis of Vzz. These counts move charge from anions to cations, so they compare only between sites with like neighbours, and to about 0.03 electron. A positive imbalance makes Vzz more positive, but uneven p orbitals, which aren't counted, often outweigh it.", "The remaining notes are on the crystal's structure and ground state.", "In its magnetic order, a distortion strains the crystal by up to 0.9% and shifts atoms by up to 0.03 Å, which is averaged out in the structure that is given.", "Without a U, the gap in r²SCAN of a compound with moments on an open d shell can be several times too narrow."]}, "run_times": {"this_property": ["r²SCAN single point with electric field gradients (20 atoms, 135 k-points, spin-polarised): 22 s on 16 vCPUs (AMD EPYC).", "r²SCAN single point (20 atoms, 135 k-points, spin-polarised): 16 s on 16 vCPUs (AMD EPYC).", "Together these used 10 vCPU-minutes."]}}